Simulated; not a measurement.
{"formula": "SrAg4Au", "space_group": "F-43m", "property": "optical response and colour of a metal", "method": {"name": "r²SCAN", "program": "dft", "known_error": "In our tests on 21 metals, its reflectance near 633 nm missed the measured one by 4 percentage points in the median, but by 19 to 28 in copper, TiN and AuAl₂, and in an earlier test by 38 in VN."}, "notes": ["The spectrum is that of independent particles, without local fields or spin–orbit coupling. The free electrons' damping isn't calculated, but taken as 0.1 eV. The transitions between bands are smeared by 0.1 eV, and their lifetimes, which would smooth peaks and dips, are left out.", "A reflectance is a flat surface's at normal incidence, and the colour is that of its mirror reflection in daylight. They and ε are means over polarisations. The film is free-standing and has that mean ε, and the sunlight is AM1.5G. The sphere is far smaller than the wavelength, and a value for a range is a mean over photon energy.", "r²SCAN puts the filled d bands of Ag too high, so any transitions from them begin too low, in a true metal by some tenths of an eV.", "The lowest plasmon is taken as the first energy at which ε₁ rises through zero with an ε₂ under 2, or under 5 if that zero is sharp. The strongest peak of energy loss can lie far higher. Over 8 eV ε₁ often grazes zero, so the plasmon can be many eV wide, and another zero could have counted. Its energy hasn't been tested against measurement."], "structure": {"cell": {"a": 7.91}, "sites": [["Sr", "4a", 0, 0, 0], ["Ag", "16e", 0.6244, 0.6244, 0.6244], ["Au", "4c", 0.25, 0.25, 0.25]], "relaxed_in": "r²SCAN", "starting_structure": "a calculated one from the Alexandria database"}, "values": {"unscreened_plasma_energy_of_free_electrons_eV": 4.67, "lowest_plasmon_eV": 9.2, "interband_onset_eV": null, "reflectance_percent": {"450 nm": 57, "550 nm": 64, "633 nm": 69, "650 nm": 69}, "permittivity_at_633_nm": {"ε1": -11, "ε2": 12}, "interband_ε2": {"0.5 eV": 53, "0.75 eV": 41, "1 eV": 34, "1.25 eV": 30, "1.5 eV": 20, "2 eV": 11, "3 eV": 4.9, "5 eV": 2.9}, "plasmonic_quality_−ε1/ε2_at_633_nm": 0.94, "colour_CIELAB": {"L*": 84, "a*": 1, "b*": 6, "C*": 6}, "sunlight_absorbed_by_an_opaque_piece_percent": 32, "daylight_through_a_10_nm_film_percent": 38, "absorption_of_a_small_sphere_in_water_um2_per_um3": {"400 to 700 nm": 33, "700 to 1350 nm": 4.5}, "mean_interband_ε2_from_800_to_2500_nm": 34}, "ground_state": {"method": "r²SCAN", "program": "dft", "energy_above_hull_meV_per_atom": 73, "magnetic_order": "none"}, "notes_on_the_results": {"notes": ["The mean ε₁ first rises through zero at 3.44 eV, but with an ε₂ of 4.6 that is too damped to count as a plasmon. With such a loss a zero counts only if its width is under a fifth of its energy, and this one's width is 1.22 eV. The lowest zero that is sharp, or has little loss, is the plasmon at 9.20 eV.", "Up to 8 eV, the mean ε₂ of the transitions between bands has local peaks of 6.4 at 3.8 eV and 3.6 at 7.7 eV. It is already over 1 at 0.3 eV, the lowest energy that is looked at, so no onset is given. A clear window, in which it stays under 1 just above the plasmon, is looked for only where the plasmon lies under 5 eV.", "Between 0.5 and 5 eV, a small sphere of it in water absorbs with its most prominent peak at 3.16 eV, where its cross-section for each volume is 71 μm² per μm³ and ε is −2.4 + 4.4i. By 5 eV that cross-section has risen further, to 134. The sphere's plasmon needs ε₁ near −3.5 and a small ε₂."]}, "run_times": {"this_property": ["r²SCAN single point with independent-particle optics (6 atoms, 8×8×8 k-mesh, 95 bands, k·p interpolation between the k-points): 35 s on 4 vCPUs (AMD EPYC)."]}}